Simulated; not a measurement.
{"formula": "CaYIn", "space_group": "P3m1", "property": "orbital make-up of the electronic states", "method": {"name": "r²SCAN, with Löwdin's projections of the states", "program": "our DFT code", "known_error": "In our tests on 61 crystals, our DFT code and VASP agreed within 0.05 eV on a centre and 1 point on a share nine times in ten, but another choice of orbitals often changes a share by 10 to 60% of itself, and typically moves a centre by 0.1 eV, or by 0.3 for an early metal's d and 0.7 for a metal's p."}, "notes": ["Our DFT code projects the states on free atoms' orbitals, made orthogonal by Löwdin's method, and our own script averages over energy, so counts and shares are approximate.", "A shell's centre is the mean energy of the middle 80% of its filled states, over all its element's atoms, and its marks are the means around their 10% and 90% points. Its count includes its share of the bonds, so a formally empty shell has one too.", "Energies are from the Fermi level, and states are counted down to −17 eV. A shell may have gaps between its marks, so its centre is a mean and needn't be a level. Weight in a distant band can pull a mark far out, and the centre too.", "Densities of states are of both spins, and are converged to about 5%, except beside narrow peaks and in dips. Those at the Fermi level are averaged over about 0.1 eV, so beside a steep edge they take in its tail.", "The rest of the states lies in shells that aren't named, such as most elements' outer s, or in no orbital, as between the atoms. Most metals' empty p shells aren't projected on, so their neighbours' counts and shares take in part of that weight.", "The empty d shell of Ca is projected on for the shares, and not for the counts.", "The d shells of Ca and Y are wide enough to take in part of the neighbours' states, so their weight in the filled states and at the Fermi level can be too high.", "These states are calculated without spin–orbit coupling, which would split In 5p."], "caution": "The crystal's structure or ground state is in some doubt; see the notes after the results.", "structure": {"cell": {"a": 5.368, "c": 7.094}, "sites": [["Ca", "1a", 0, 0, 0], ["Ca", "1b", "1/3", "2/3", 0.2374], ["Y", "1a", 0, 0, 0.4968], ["Y", "1c", "2/3", "1/3", 0.7538], ["In", "1b", "1/3", "2/3", 0.7357], ["In", "1c", "2/3", "1/3", 0.2647]], "relaxed_in": "r²SCAN", "starting_structure": "a calculated one from the Alexandria database"}, "values": {"filled_shells": {"Y 4d": {"electrons_per_atom": 2.0, "centre_eV": -1.38, "lower_mark_eV": -4.4, "upper_mark_eV": -0.3}, "In 5s": {"electrons_per_atom": 1.3, "centre_eV": -5.41, "lower_mark_eV": -6.2, "upper_mark_eV": -3.7}, "In 5p": {"electrons_per_atom": 3.1, "centre_eV": -1.29, "lower_mark_eV": -2.7, "upper_mark_eV": -0.4}}, "states_at_the_fermi_level_per_eV_per_atom": 0.19, "mean_states_per_eV_per_atom_in_ranges_from_the_fermi_level": {"−1.5 to 0 eV": 0.85, "−0.3 to 0 eV": 0.38, "0 to 0.3 eV": 0.25, "0 to 1.5 eV": 0.83}, "shares_at_the_fermi_level_percent": {"Y 4d": 51, "Ca 3d": 24, "In 5p": 16, "In 5s": 1, "the rest": 8}, "states_at_the_fermi_level_per_eV_per_atom_of_its_element": {"Ca 3d": 0.14, "Y 4d": 0.29, "In 5s": 0.004, "In 5p": 0.092}}, "ground_state": {"method": "r²SCAN", "program": "our DFT code", "energy_above_hull_meV_per_atom": 36, "magnetic_order": "none"}, "notes_on_the_results": {"notes": ["Within 1.5 eV of the Fermi level the density of states, per eV and atom and averaged over about 0.1 eV, is highest (1.41) at −0.35 eV. It stays above half of that from −0.83 to −0.23 eV. Within 1.5 eV of the Fermi level it is lowest (0.18) at −0.05 eV.", "The remaining notes are on the crystal's structure and ground state.", "The crystal lies 36 meV per atom above another structure of this formula, one from OQMD in space group P6_3/mmc."]}, "run_times": {"this_property": ["Our DFT code, r²SCAN single point with density of states, 2 runs (6 atoms, 320 k-points, 1,960-point k-mesh for the density of states): 21 to 23 s each on 16 vCPUs (AMD EPYC).", "Of these, the runs added for the analysis of the shells (methods run: r²SCAN) used 5.6 vCPU-minutes.", "Of these, the runs added for the analysis of the Fermi level (methods run: r²SCAN) used 6.1 vCPU-minutes.", "A calculation may also rest on runs that weren't added for it."]}}